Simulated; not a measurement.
{"material": "amorphous SiO₂/largely crystalline HfO₂ with an oxide layer of 50% Li and 50% Sn, at 3.6×10¹⁴ cations/cm²", "family": "thinner and thicker dipole layers between amorphous silica and largely crystalline hafnia", "design": {"dopant": "Sn", "codopant": "Li", "share": 50, "cations": 4}, "added_cations_1e14_per_cm2": {"Li": 1.81, "Sn": 1.81}, "method": "Learned potentials made this structure. NEP89 quenched the two films, and PET-MAD relaxed them, and then, with every mass set to 25 u, melted the middle of the stack at 5000 K, held it at 3200 K for 4.5 ps, cooled it to 1400 K in 9 ps and then to 100 K, and relaxed it. r²SCAN at 500 eV (PAW, Γ point, dipole correction) then relaxed it for up to 12 steps, towards 0.12 eV/Å. Atoms tagged 0 stayed where the potentials put them, and those tagged 2 moved as one body. The undoped stacks' and crystalline oxides' values were calculated beforehand in the DFT code, with the same PAW files. A threshold shift is the vacuum step of a blank, which is the same stack with a layer of HfO₂, less this stack's. The blank's layer has as many cations as this one. What HSE06 adds to the blank is taken from a blank with eight. No cell was tested for whether bonds still join the silica to the hafnia.", "check_against_measurements": "At this dose the method failed its check. With La, Al and Y, mean shifts from the blank were 0.165 V off, where predicting no shift gives 0.166, though the three came out in the measured order. From the stack with no layer, which wasn't the check's zero, they were 0.05 V off. The measured values were interpolated or scaled from other doses, and the other elements and quantities are unchecked at this one. No measured shift was compared for Li. No measured shift was compared for Sn.", "limits": "There is no silicon channel, gate metal or fixed charge, and the layer was put at the interface by hand. The potentials have no explicit long-range electrostatics. PET-MAD's energies favour large dipoles more than r²SCAN's do, so it probably exaggerates differences between layers. The slab's free faces can set its gap. The melt's height is fixed by an assumed volume for each oxide, which the added thickness mostly repeats.", "note": "This is one small glass. Its step scatters from glass to glass by 0.6 to 1.2 V, depending on the layer, so only the mean of many is a prediction. A state's shares are as the DFT code divides it among the atoms, and another division would give other shares.", "zero_of_the_shifts": "The blank only adds HfO₂ to HfO₂, which should shift nothing, yet its vacuum step lies 0.21 ± 0.05 V from that of the stack with no layer, for an unknown cause. So the zero of these shifts is unsure by about that much, and those from the blank were mostly more negative than the measured ones.", "threshold_shift_of_all_cells_V": {"mean": -0.306, "standard_error": 0.077, "cells": 124, "mean_from_the_stack_with_no_layer": -0.094}, "r2SCAN": {"vacuum_step_hafnia_less_silica_eV": -0.084, "slab_gap_eV": 3.785, "highest_filled_state_shares": {"Si": 0.02, "O": 0.96, "Hf": 0.01, "Sn": 0.0, "Li": 0.0}, "lowest_empty_state_shares": {"Si": 0.08, "O": 0.57, "Hf": 0.04, "Sn": 0.3, "Li": 0.01}, "threshold_shift_V": -1.461, "largest_force_left_eV_per_angstrom": 0.073, "dopants": {"Li": {"effective_coordination_number": 2.72, "oxygen_bond_angstrom": 2.016, "share_of_its_oxygens_on_Si": 0.67, "share_of_its_oxygens_on_Hf": 0.5}, "Sn": {"effective_coordination_number": 4.82, "oxygen_bond_angstrom": 2.025, "share_of_its_oxygens_on_Si": 0.4, "share_of_its_oxygens_on_Hf": 0.7}}, "Si_O_Si_bridges": 43, "oxygens_on_one_Si": 11, "O_O_bonds": 0}, "structure_from_the_learned_potentials": {"cell_angstrom": [10.5, 10.5, 27.0], "elements": "Si O Si Si Si O O O O Si O O Si O O O O O Si O O Si O O Si Si O Si O Si O O O O Si O O Si O Si O O O Si Si O Si Si Si O Si O O O Si O O O O O O O O Si O O O O O Si O O O Hf Hf Hf Hf Hf Hf O Hf O Hf O O O O O Hf Hf O O O O Hf O O O Hf O O O O O Hf O O O O Hf Hf Hf Hf O O O O O O O O Hf O Hf O O O Hf O O O O Hf O O O O Hf O Hf O O Hf O O Sn O O Sn Li Li O O", "tags": "111101100011101111100011001001100010010001111001001111000110010000110111121221211111212122211222211112121211212212112211112112211122112222221222111111111", "positions_angstrom": [[0.498, 7.115, 10.831], [0.245, 7.141, 12.398], [4.723, 3.875, 11.384], [2.711, 7.958, 9.138], [8.864, 7.868, 6.166], [9.088, 9.927, 11.34], [9.19, 3.986, 10.094], [5.533, 2.681, 6.504], [7.373, 4.471, 5.864], [2.384, 2.802, 8.72], [7.234, 8.267, 15.271], [0.577, 1.177, 11.435], [7.6, 9.299, 11.517], [10.433, 10.126, 8.395], [3.322, 9.407, 9.021], [8.996, 1.31, 9.629], [9.761, 7.603, 9.883], [3.118, 1.573, 9.474], [8.242, 7.524, 9.268], [9.747, 3.645, 5.215], [7.304, 3.575, 8.308], [9.928, 2.061, 5.595], [5.243, 4.723, 12.657], [0.745, 5.608, 10.188], [4.35, 5.27, 8.624], [6.373, 3.944, 7.014], [1.94, 7.807, 10.553], [0.784, 9.171, 7.383], [3.167, 4.187, 8.505], [9.706, 4.23, 13.496], [0.188, 3.882, 12.159], [6.188, 0.344, 5.485], [8.029, 0.079, 7.33], [1.421, 7.861, 8.068], [0.216, 4.107, 10.576], [2.064, 2.247, 7.256], [4.922, 0.519, 7.838], [5.283, 0.958, 12.026], [10.311, 8.581, 6.246], [8.949, 4.845, 5.997], [3.718, 6.763, 8.703], [0.155, 5.315, 14.289], [0.057, 6.62, 16.697], [8.401, 4.59, 8.87], [4.144, 0.301, 9.24], [1.906, 10.106, 6.699], [2.13, 1.106, 6.123], [9.47, 1.003, 11.195], [5.07, 1.144, 6.338], [5.334, 5.141, 7.355], [8.248, 8.729, 14.12], [6.592, 10.365, 12.175], [5.073, 0.168, 10.48], [7.75, 5.98, 9.344], [7.746, 10.481, 5.725], [3.649, 1.097, 5.539], [9.071, 6.394, 5.492], [5.02, 4.82, 10.039], [3.686, 0.727, 12.483], [9.815, 1.931, 7.224], [0.899, 1.515, 5.124], [7.784, 8.158, 12.672], [9.45, 4.824, 7.554], [9.256, 0.728, 8.163], [8.181, 7.773, 7.652], [7.981, 8.925, 5.285], [9.35, 2.975, 14.411], [8.535, 1.846, 12.187], [8.751, 1.072, 5.008], [0.332, 6.903, 14.018], [7.282, 8.512, 10.103], [1.055, 3.158, 9.574], [5.309, 6.618, 14.564], [7.1, 9.025, 21.563], [2.024, 7.44, 16.734], [8.85, 6.441, 20.464], [5.348, 1.189, 20.462], [3.716, 4.676, 17.687], [5.348, 6.439, 20.465], [6.776, 8.412, 17.626], [7.222, 10.383, 17.776], [5.5, 2.465, 11.311], [6.582, 5.178, 14.033], [1.586, 9.178, 17.591], [1.847, 10.32, 21.933], [8.815, 1.012, 18.406], [0.103, 5.032, 19.985], [1.954, 6.188, 18.369], [0.099, 9.028, 21.564], [1.848, 6.439, 20.469], [0.096, 10.282, 19.98], [8.962, 3.834, 17.638], [7.221, 5.882, 16.252], [3.597, 10.277, 19.978], [0.099, 3.776, 21.566], [7.1, 2.302, 20.174], [1.846, 2.626, 21.989], [9.153, 9.311, 17.209], [8.617, 7.487, 16.726], [1.818, 2.528, 14.072], [5.332, 0.582, 18.316], [8.85, 7.877, 21.991], [1.73, 7.364, 14.672], [5.348, 10.318, 21.934], [5.473, 7.292, 16.451], [0.1, 7.558, 20.174], [8.362, 5.073, 13.116], [1.636, 3.841, 17.31], [8.847, 10.318, 21.938], [3.486, 10.32, 17.828], [8.85, 1.19, 20.464], [3.599, 9.025, 21.562], [0.086, 0.13, 17.781], [1.849, 7.879, 21.992], [6.7, 3.484, 15.028], [5.787, 1.524, 13.695], [7.101, 10.275, 19.978], [3.598, 7.552, 20.176], [3.569, 6.128, 16.344], [1.933, 1.109, 18.348], [6.885, 1.004, 16.109], [7.867, 1.616, 14.073], [0.098, 2.31, 20.171], [1.966, 2.284, 15.967], [8.724, 6.291, 18.397], [7.1, 7.552, 20.175], [8.846, 5.068, 21.936], [7.172, 4.643, 17.878], [3.95, 8.598, 16.849], [9.553, 7.782, 14.62], [5.349, 2.626, 21.988], [3.595, 5.025, 19.982], [0.05, 4.973, 17.898], [5.529, 3.488, 17.669], [7.096, 5.026, 19.98], [3.598, 2.303, 20.175], [5.347, 5.067, 21.938], [3.598, 3.774, 21.566], [8.85, 2.626, 21.991], [1.846, 1.191, 20.46], [3.097, 3.597, 11.494], [5.349, 7.877, 21.989], [7.099, 3.774, 21.564], [1.849, 5.069, 21.945], [3.603, 0.987, 16.163], [5.28, 2.208, 15.749], [8.628, 10.274, 14.197], [3.757, 3.537, 15.911], [2.199, 1.966, 12.266], [3.519, 6.077, 14.345], [0.699, 5.853, 8.207], [0.383, 1.136, 16.172], [5.343, 6.059, 18.208]]}, "structure_after_r2SCAN": {"cell_angstrom": [10.5, 10.5, 27.0], "elements": "Si O Si Si Si O O O O Si O O Si O O O O O Si O O Si O O Si Si O Si O Si O O O O Si O O Si O Si O O O Si Si O Si Si Si O Si O O O Si O O O O O O O O Si O O O O O Si O O O Hf Hf Hf Hf Hf Hf O Hf O Hf O O O O O Hf Hf O O O O Hf O O O Hf O O O O O Hf O O O O Hf Hf Hf Hf O O O O O O O O Hf O Hf O O O Hf O O O O Hf O O O O Hf O Hf O O Hf O O Sn O O Sn Li Li O O", "tags": "111101100011101111100011001001100010010001111001001111000110010000110111121221211111212122211222211112121211212212112211112112211122112222221222111111111", "positions_angstrom": [[0.533, 7.068, 10.798], [0.316, 7.049, 12.361], [4.8, 3.822, 11.352], [2.719, 7.964, 9.127], [8.864, 7.868, 6.166], [9.178, 9.87, 11.251], [9.21, 4.006, 10.102], [5.533, 2.681, 6.504], [7.373, 4.471, 5.864], [2.384, 2.802, 8.72], [7.422, 8.194, 15.22], [0.675, 1.098, 11.38], [7.694, 9.251, 11.489], [10.433, 10.126, 8.395], [3.318, 9.414, 9.006], [9.022, 1.317, 9.625], [9.785, 7.531, 9.85], [3.134, 1.572, 9.469], [8.255, 7.49, 9.257], [9.747, 3.645, 5.215], [7.304, 3.575, 8.308], [9.928, 2.061, 5.595], [5.364, 4.629, 12.628], [0.806, 5.572, 10.146], [4.35, 5.27, 8.624], [6.373, 3.944, 7.014], [1.95, 7.806, 10.535], [0.784, 9.171, 7.383], [3.167, 4.187, 8.505], [9.865, 4.125, 13.462], [0.306, 3.782, 12.105], [6.188, 0.344, 5.485], [8.029, 0.079, 7.33], [1.421, 7.861, 8.068], [0.25, 4.084, 10.542], [2.064, 2.247, 7.256], [4.922, 0.519, 7.838], [5.378, 0.916, 12.008], [10.311, 8.581, 6.246], [8.949, 4.845, 5.997], [3.718, 6.763, 8.703], [0.328, 5.206, 14.227], [0.294, 6.459, 16.589], [8.407, 4.579, 8.874], [4.157, 0.298, 9.244], [1.906, 10.106, 6.699], [2.13, 1.106, 6.123], [9.564, 0.946, 11.157], [5.07, 1.144, 6.338], [5.334, 5.141, 7.355], [8.429, 8.636, 14.062], [6.674, 10.304, 12.117], [5.106, 0.125, 10.46], [7.733, 5.962, 9.328], [7.746, 10.481, 5.725], [3.649, 1.097, 5.539], [9.071, 6.394, 5.492], [5.048, 4.801, 10.019], [3.783, 0.712, 12.484], [9.815, 1.931, 7.224], [0.899, 1.515, 5.124], [7.931, 8.093, 12.614], [9.45, 4.824, 7.554], [9.256, 0.728, 8.163], [8.181, 7.773, 7.652], [7.981, 8.925, 5.285], [9.531, 2.867, 14.376], [8.642, 1.782, 12.159], [8.751, 1.072, 5.008], [0.5, 6.792, 13.967], [7.312, 8.484, 10.084], [1.039, 3.121, 9.532], [5.545, 6.534, 14.461], [7.354, 8.795, 21.433], [2.259, 7.263, 16.622], [9.104, 6.211, 20.334], [5.602, 0.96, 20.332], [3.924, 4.517, 17.574], [5.602, 6.209, 20.335], [7.016, 8.209, 17.563], [7.472, 10.18, 17.668], [5.582, 2.413, 11.257], [6.763, 5.05, 13.972], [1.834, 8.979, 17.515], [2.101, 10.09, 21.803], [9.063, 0.815, 18.273], [0.357, 4.803, 19.855], [2.209, 5.984, 18.236], [0.354, 8.798, 21.434], [2.102, 6.21, 20.339], [0.35, 10.052, 19.85], [9.191, 3.651, 17.487], [7.444, 5.728, 16.111], [3.851, 10.047, 19.848], [0.354, 3.546, 21.436], [7.354, 2.073, 20.044], [2.101, 2.396, 21.859], [9.388, 9.118, 17.109], [8.837, 7.309, 16.627], [1.927, 2.476, 14.036], [5.58, 0.381, 18.192], [9.104, 7.647, 21.861], [1.922, 7.253, 14.561], [5.602, 10.088, 21.804], [5.701, 7.149, 16.36], [0.354, 7.328, 20.044], [8.531, 4.965, 13.053], [1.847, 3.649, 17.212], [9.101, 10.089, 21.808], [3.73, 10.131, 17.706], [9.104, 0.96, 20.334], [3.854, 8.796, 21.432], [0.331, -0.076, 17.658], [2.103, 7.65, 21.862], [6.906, 3.352, 14.968], [5.929, 1.451, 13.647], [7.355, 10.046, 19.848], [3.852, 7.322, 20.046], [3.797, 5.952, 16.208], [2.182, 0.928, 18.204], [7.1, 0.843, 16.008], [8.039, 1.521, 14.052], [0.353, 2.08, 20.041], [2.182, 2.088, 15.908], [8.96, 6.08, 18.267], [7.354, 7.322, 20.045], [9.1, 4.838, 21.806], [7.406, 4.456, 17.74], [4.172, 8.427, 16.723], [9.718, 7.662, 14.566], [5.603, 2.396, 21.858], [3.849, 4.795, 19.852], [0.266, 4.791, 17.772], [5.756, 3.298, 17.56], [7.351, 4.796, 19.85], [3.852, 2.073, 20.045], [5.601, 4.837, 21.808], [3.852, 3.544, 21.436], [9.105, 2.397, 21.861], [2.1, 0.962, 20.33], [3.176, 3.552, 11.462], [5.603, 7.647, 21.859], [7.353, 3.544, 21.434], [2.103, 4.839, 21.815], [3.841, 0.802, 16.046], [5.491, 2.054, 15.692], [8.824, 10.176, 14.099], [3.963, 3.354, 15.835], [2.279, 1.922, 12.233], [3.759, 5.997, 14.226], [0.688, 5.89, 8.183], [0.632, 0.888, 16.027], [5.581, 5.862, 18.084]]}, "run_times": ["melt and quench of 2 cells with the learned potential PET-MAD, 64 runs (153 atoms): 2,410 to 6,810 s each on 4 vCPUs (AMD EPYC, Intel Xeon).", "r²SCAN relaxation, 128 runs (153 atoms): 100 to 807 s each on 16 vCPUs (AMD EPYC, Intel Xeon).", "HSE06 single point, 4 runs (153 atoms): 536 to 932 s each on 16 vCPUs (AMD EPYC, Intel Xeon)."]}